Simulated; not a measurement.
{"formula": "PtS", "space_group": "P4_2/m", "property": "electric field gradients and quadrupole couplings", "method": {"name": "r²SCAN", "program": "dft", "known_error": "In our tests on 74 crystals, 83 quadrupole couplings of various elements lay typically 10% from the measured ones, and within 25% four times in five, though small ones can be far off."}, "notes": ["The gradients are for atoms at rest. Vzz is the tensor's principal value of largest size. A coupling is the size of eQVzz/h, for the isotope's tabulated quadrupole moment Q (Stone, IAEA, INDC(NDS)-0833, 2021). A site's number counts its element's sites in the structure's order.", "Spin–orbit coupling is left out, which can move the gradients at and beside Pt. In our tests it moved some heavy elements' by next to nothing, and Bi's in Bi₂Se₃ by over half.", "The remaining notes are on the crystal's structure and ground state.", "A real form can lie above another if it is made at high pressure or temperature. DFT can also misrank two forms, as r²SCAN puts rutile above anatase, and hcp Co above bcc."], "caution": "Some of these results are doubtful; see the notes after them.", "values": {"sites": {"Pt1": {"Vzz_1e21_V_per_m2": null}, "Pt2": {"Vzz_1e21_V_per_m2": null}, "Pt3": {"Vzz_1e21_V_per_m2": null}, "S": {"Vzz_1e21_V_per_m2": -3.55, "asymmetry": 0.07, "Vzz_axis": "at 17° to its shortest bond (to Pt)", "isotope": "33S", "quadrupole_coupling_size_MHz": 5.96, "highest_NQR_line_MHz": 2.98}}}, "structure": {"cell": {"a": 6.449, "c": 6.618}, "sites": [["Pt", "2c", 0, 0.5, 0], ["Pt", "2e", 0, 0, 0.25], ["Pt", "4j", 0.4709, 0.2557, 0], ["S", "8k", 0.1936, 0.3073, 0.227]], "relaxed_in": "r²SCAN", "starting_structure": "a calculated one from the Materials Project"}, "ground_state": {"method": "r²SCAN", "program": "dft", "energy_above_hull_meV_per_atom": 36, "magnetic_order": "none"}, "notes_on_the_results": {"notes": ["In 10²¹ V/m², Vzz comes out as +19.2 (asymmetry 0.53) at Pt1, +4.76 (asymmetry 0.00) at Pt2 and +2.59 (asymmetry 0.05) at Pt3. That isn't given as a value, since it's what is left of large parts that cancel, on which our codes have disagreed.", "By Löwdin's projections, S's p orbital along the axis of Vzz holds 1.51 electrons, and the two across it 1.45 each on average. These counts move charge from anions to cations, so they compare only between sites with like neighbours, and to about 0.03 electron. So small an imbalance says little about the gradient.", "The remaining notes are on the crystal's structure and ground state.", "The crystal lies 36 meV per atom above another structure of this formula, a measured one (COD 1011334) in space group P4_2/mmc.", "In r²SCAN, a gap as narrow as this crystal's is often half the real one, or less."]}, "run_times": {"this_property": ["r²SCAN single point with electric field gradients (16 atoms, 128 k-points): 12 s on 4 vCPUs (AMD EPYC).", "r²SCAN single point (16 atoms, 128 k-points): 17 s on 4 vCPUs (AMD EPYC).", "Together these used 1.9 vCPU-minutes."]}}